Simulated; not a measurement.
{"formula": "Ca8In2Ge", "space_group": "C2/m", "property": "electric field gradients and quadrupole couplings", "method": {"name": "r²SCAN", "program": "dft", "known_error": "These runs use the DFT code's usual PAW data, as the ground state did."}, "notes": ["The gradients are for atoms at rest. Vzz is the tensor's principal value of largest size. A coupling is the size of eQVzz/h, for the isotope's tabulated quadrupole moment Q (Stone, IAEA, INDC(NDS)-0833, 2021). A site's number counts its element's sites in the structure's order.", "Spin–orbit coupling is left out, which can move the gradients at and beside In. In our tests it moved some heavy elements' by next to nothing, and Bi's in Bi₂Se₃ by over half.", "The gradients are those of the magnetic state, whose order, uneven filling of the orbitals or slight distortion can give a site a gradient or an asymmetry that the structure's symmetry forbids. Where it makes a site's atoms differ, the largest is given. An NQR line leaves out the hyperfine field of that order, which would split it."], "caution": "Some of these results are doubtful; see the notes after them.", "structure": {"cell": {"a": 18.906, "b": 5.411, "c": 7.38, "beta": 110.15}, "sites": [["Ca", "4i", 0.0957, 0, 0.4287], ["Ca", "4i", 0.1574, 0, 0.9522], ["Ca", "4i", 0.2919, 0, 0.7028], ["Ca", "4i", 0.4786, 0, 0.2125], ["In", "4i", 0.323, 0, 0.3035], ["Ge", "2a", 0, 0, 0]], "relaxed_in": "r²SCAN", "starting_structure": "a guess, made by putting other elements into a known structure and scaling its cell"}, "values": {"sites": {"Ca1": {"Vzz_1e21_V_per_m2": 2.23, "asymmetry": 0.96, "isotope": "43Ca", "quadrupole_coupling_size_MHz": 2.2, "highest_NQR_line_MHz": 0.426}, "Ca2": {"Vzz_1e21_V_per_m2": -0.91, "asymmetry": 0.44, "isotope": "43Ca", "quadrupole_coupling_size_MHz": 0.902, "highest_NQR_line_MHz": 0.189}, "Ca3": {"Vzz_1e21_V_per_m2": 1.27, "asymmetry": 0.68, "isotope": "43Ca", "quadrupole_coupling_size_MHz": 1.25, "highest_NQR_line_MHz": 0.255}, "Ca4": {"Vzz_1e21_V_per_m2": 1.47, "asymmetry": 0.57, "isotope": "43Ca", "quadrupole_coupling_size_MHz": 1.45, "highest_NQR_line_MHz": 0.299}, "In": {"Vzz_1e21_V_per_m2": -8.53, "asymmetry": 0.67, "Vzz_axis": "along b", "isotope": "115In", "quadrupole_coupling_size_MHz": 159, "highest_NQR_line_MHz": 25.5}, "Ge": {"Vzz_1e21_V_per_m2": -4.54, "asymmetry": 0.17, "isotope": "73Ge", "quadrupole_coupling_size_MHz": 21.5, "highest_NQR_line_MHz": 3.58}}}, "ground_state": {"method": "r²SCAN", "program": "dft", "energy_above_hull_meV_per_atom": 39, "magnetic_order": "ferromagnetic", "kind_of_order_is_decided_in_this_method": false}, "notes_on_the_results": {"notes": ["By Löwdin's projections in the DFT code, In's p orbital along the axis of Vzz holds 1.13 electrons, and the two across it 1.04 each on average. These counts move charge from anions to cations, so they compare only between sites with like neighbours, and to about 0.03 electron. In our tests an imbalance of under 0.2 electron followed the gradient poorly.", "At Ca1, Ca2, Ca3, Ca4 and Ge, a coarser mesh of k-points may change the gradient by up to a quarter, or by 0.04 × 10²¹ V/m² where it is small.", "Where the asymmetry is near 1, Vzz's sign and axis say little.", "The remaining notes are on the crystal's structure and ground state.", "The magnetic order is undecided, since a rougher run with opposed spins, which are slight within the atomic spheres, ended near or below parallel spins and wasn't followed up. DFT often gives a metal weak moments that the real one lacks, so this one's may not be real."]}, "run_times": {"this_property": ["r²SCAN single point with electric field gradients (11 atoms, 576 k-points, spin-polarised): 2.9 min on 16 vCPUs (Intel Xeon).", "r²SCAN single point with electric field gradients on a coarser k-mesh as a check (11 atoms, 243 k-points, spin-polarised): 34 s on 16 vCPUs (Intel Xeon).", "r²SCAN single point, 2 runs (11 atoms, 243 k-points, spin-polarised): 93 s to 3.3 min each on 16 vCPUs (Intel Xeon).", "Together these used 2.2 vCPU-hours."]}}